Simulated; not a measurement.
{"series": "an adatom's exchange into the top layer, as the face changes (dopant: Si; its sublattice: cation sites; crystal: InN; cover: none)", "what_changes": "the face", "about": "These values are gathered from the members' own records, and the series may have further members that aren't given here. A pair of members is compared in the methods that have both. The methods disagree on it if two put it in opposite orders, each by more than any stated margin, and it's otherwise too close to tell if one is within that margin. Signs are counted likewise. A percentage is null where the mean size is within the margin. Agreement between methods doesn't show that they're right.", "quantities": [{"quantity": "the barrier from the lowest earlier minimum on the surface to the saddle, in eV", "methods_and_checks": ["Plane-wave PAW DFT on slabs in the DFT code, with no zero-point terms. A learned potential proposed the structures, r²SCAN+rVV10 converged them, and any other method is a single point on those. This sort of step hasn't been checked against measurements. Where 17 of our saddles' energies from the gas were set against experiments, mostly for small molecules on silicon and metals, r²SCAN+rVV10 was off by 0.38 eV on average (70% of their mean size), and too low in 16. On the same structures the error was 0.30 eV (55%) in rev-vdW-DF2, 0.28 eV (51%) in RPBE. RPBE has no dispersion term, so can put a state that dispersion binds, as it does a large adsorbed molecule, far too high. The methods' agreement is therefore also counted without it."], "members": [{"member": "(10-10)", "note": "Its own record lists a doubt. ", "r²SCAN+rVV10": 0.91, "HSE06-D3(BJ)": 1.0, "rev-vdW-DF2": 0.9, "RPBE": 0.89}, {"member": "(11-20)", "r²SCAN+rVV10": 0.08, "HSE06-D3(BJ)": 0.05, "rev-vdW-DF2": 0.07, "RPBE": 0.04}], "agreement": {"margin": 0.03, "all methods but RPBE": {"on_each_member's_sign": {"agree": 2, "disagree": 0}, "on_each_pair's_order": {"agree": 1, "disagree": 0}}, "all methods": {"on_each_member's_sign": {"agree": 2, "disagree": 0}, "on_each_pair's_order": {"agree": 1, "disagree": 0}}, "HSE06-D3(BJ) against r²SCAN+rVV10": {"on_each_member's_sign": {"agree": 2, "disagree": 0}, "on_each_pair's_order": {"agree": 1, "disagree": 0}, "mean_difference": 0.03, "mean_absolute_difference_as_percent_of_the_mean_size": 12.1, "mean_absolute_difference_in_changes_between_members_as_percent_of_their_mean_size": 14.5}, "rev-vdW-DF2 against r²SCAN+rVV10": {"on_each_member's_sign": {"agree": 2, "disagree": 0}, "on_each_pair's_order": {"agree": 1, "disagree": 0}, "mean_difference": -0.01, "mean_absolute_difference_as_percent_of_the_mean_size": 2.0, "mean_absolute_difference_in_changes_between_members_as_percent_of_their_mean_size": 0.0}, "RPBE against r²SCAN+rVV10": {"on_each_member's_sign": {"agree": 2, "disagree": 0}, "on_each_pair's_order": {"agree": 1, "disagree": 0}, "mean_difference": -0.03, "mean_absolute_difference_as_percent_of_the_mean_size": 6.1, "mean_absolute_difference_in_changes_between_members_as_percent_of_their_mean_size": 2.4}}}, {"quantity": "the largest rise on the whole way from the reactants to the products, any desorption included, in eV", "methods_and_checks": ["Plane-wave PAW DFT on slabs in the DFT code, with no zero-point terms. A learned potential proposed the structures, r²SCAN+rVV10 converged them, and any other method is a single point on those. This sort of step hasn't been checked against measurements. Where 17 of our saddles' energies from the gas were set against experiments, mostly for small molecules on silicon and metals, r²SCAN+rVV10 was off by 0.38 eV on average (70% of their mean size), and too low in 16. On the same structures the error was 0.30 eV (55%) in rev-vdW-DF2, 0.28 eV (51%) in RPBE. RPBE has no dispersion term, so can put a state that dispersion binds, as it does a large adsorbed molecule, far too high. The methods' agreement is therefore also counted without it."], "members": [{"member": "(10-10)", "note": "Its own record lists a doubt. ", "r²SCAN+rVV10": 0.91, "HSE06-D3(BJ)": 1.0, "rev-vdW-DF2": 0.9, "RPBE": 0.89}, {"member": "(11-20)", "r²SCAN+rVV10": 0.08, "HSE06-D3(BJ)": 0.05, "rev-vdW-DF2": 0.07, "RPBE": 0.04}], "agreement": {"margin": 0.03, "all methods but RPBE": {"on_each_member's_sign": {"agree": 2, "disagree": 0}, "on_each_pair's_order": {"agree": 1, "disagree": 0}}, "all methods": {"on_each_member's_sign": {"agree": 2, "disagree": 0}, "on_each_pair's_order": {"agree": 1, "disagree": 0}}, "HSE06-D3(BJ) against r²SCAN+rVV10": {"on_each_member's_sign": {"agree": 2, "disagree": 0}, "on_each_pair's_order": {"agree": 1, "disagree": 0}, "mean_difference": 0.03, "mean_absolute_difference_as_percent_of_the_mean_size": 12.1, "mean_absolute_difference_in_changes_between_members_as_percent_of_their_mean_size": 14.5}, "rev-vdW-DF2 against r²SCAN+rVV10": {"on_each_member's_sign": {"agree": 2, "disagree": 0}, "on_each_pair's_order": {"agree": 1, "disagree": 0}, "mean_difference": -0.01, "mean_absolute_difference_as_percent_of_the_mean_size": 2.0, "mean_absolute_difference_in_changes_between_members_as_percent_of_their_mean_size": 0.0}, "RPBE against r²SCAN+rVV10": {"on_each_member's_sign": {"agree": 2, "disagree": 0}, "on_each_pair's_order": {"agree": 1, "disagree": 0}, "mean_difference": -0.03, "mean_absolute_difference_as_percent_of_the_mean_size": 6.1, "mean_absolute_difference_in_changes_between_members_as_percent_of_their_mean_size": 2.4}}}, {"quantity": "the reaction energy, in eV", "methods_and_checks": ["Plane-wave PAW DFT on slabs in the DFT code, with no zero-point terms. A learned potential proposed the structures, r²SCAN+rVV10 converged them, and any other method is a single point on those. This sort of step hasn't been checked against measurements. Where 17 of our saddles' energies from the gas were set against experiments, mostly for small molecules on silicon and metals, r²SCAN+rVV10 was off by 0.38 eV on average (70% of their mean size), and too low in 16. On the same structures the error was 0.30 eV (55%) in rev-vdW-DF2, 0.28 eV (51%) in RPBE. RPBE has no dispersion term, so can put a state that dispersion binds, as it does a large adsorbed molecule, far too high. The methods' agreement is therefore also counted without it."], "members": [{"member": "(10-10)", "note": "Its own record lists a doubt. The program warned of one of its states in HSE06-D3(BJ).", "r²SCAN+rVV10": -2.78, "HSE06-D3(BJ)": -2.57, "rev-vdW-DF2": -2.95, "RPBE": -2.93}, {"member": "(11-20)", "r²SCAN+rVV10": -3.18, "HSE06-D3(BJ)": -3.27, "rev-vdW-DF2": -2.97, "RPBE": -2.97}], "agreement": {"margin": 0.03, "all methods but RPBE": {"on_each_member's_sign": {"agree": 2, "disagree": 0}, "on_each_pair's_order": {"agree": 0, "disagree": 0, "too_close_to_tell": 1}}, "all methods": {"on_each_member's_sign": {"agree": 2, "disagree": 0}, "on_each_pair's_order": {"agree": 0, "disagree": 0, "too_close_to_tell": 1}}, "HSE06-D3(BJ) against r²SCAN+rVV10": {"on_each_member's_sign": {"agree": 2, "disagree": 0}, "on_each_pair's_order": {"agree": 1, "disagree": 0}, "mean_difference": 0.06, "mean_absolute_difference_as_percent_of_the_mean_size": 5.0, "mean_absolute_difference_in_changes_between_members_as_percent_of_their_mean_size": 75.0}, "rev-vdW-DF2 against r²SCAN+rVV10": {"on_each_member's_sign": {"agree": 2, "disagree": 0}, "on_each_pair's_order": {"agree": 0, "disagree": 0, "too_close_to_tell": 1}, "mean_difference": 0.02, "mean_absolute_difference_as_percent_of_the_mean_size": 6.4, "mean_absolute_difference_in_changes_between_members_as_percent_of_their_mean_size": 95.0}, "RPBE against r²SCAN+rVV10": {"on_each_member's_sign": {"agree": 2, "disagree": 0}, "on_each_pair's_order": {"agree": 1, "disagree": 0}, "mean_difference": 0.03, "mean_absolute_difference_as_percent_of_the_mean_size": 6.0, "mean_absolute_difference_in_changes_between_members_as_percent_of_their_mean_size": 90.0}}}]}